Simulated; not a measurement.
{"formula": "NaSH", "space_group": "P2_1/m", "property": "lattice thermal conductivity", "of": {"temperature_K": 600}, "method": {"name": "the phonons' Boltzmann equation with three-phonon, four-phonon and isotope scattering, and wave-like tunnelling between branches, on forces from r²SCAN", "program": "The DFT code, phono3py 4.13 and FourPhonon 1.3, with our own scripts for the force constants", "known_error": "In our tests near 300 K, some in PBEsol, crystals that were too anharmonic for this method or had imaginary modes came out at 0.3 to 4 times the measured value."}, "notes": ["The crystal is taken as perfectly ordered, and any mixing of its elements on one kind of site, as in a solid solution, would usually lower the conductivity, and greatly if their masses differ widely.", "Wavevectors q are in the reciprocal axes of the conventional cell.", "The remaining notes are on the crystal's structure and ground state.", "The gap in r²SCAN is typically 20 to 30% too narrow, by our tests."], "caution": "Some of these results are doubtful; see the notes after them.", "structure": {"cell": {"a": 3.916, "b": 4.448, "c": 5.937, "beta": 99.85}, "sites": [["Na", "2e", 0.2374, 0.25, 0.2669], ["H", "2e", 0.5482, 0.25, 0.8965], ["S", "2e", 0.244, 0.25, 0.7513]], "relaxed_in": "r²SCAN", "starting_structure": "a calculated one from the Materials Project"}, "values": {"conductivity_W_per_m_K": null}, "ground_state": {"method": "r²SCAN", "program": "dft", "energy_above_hull_meV_per_atom": 0, "magnetic_order": "none"}, "notes_on_the_results": {"notes": ["The conductivity isn't settled, since in displacements as large as thermal motion's at 600 K the cubic forces are 41.0% of the harmonic ones, and we trust force constants of the lattice at rest only up to 30%. The fitted force constants give no imaginary phonon.", "Its phonons' widths are on average 81.3% of their frequencies, counting none as over 100%, where we trust this perturbation theory only up to 8%. Without four-phonon scattering, whose calculated rates are unsure once they are so high, the mean width would be 17.6%. The solution itself came to 1.03 W/(m K), as a mean over directions. That and the figures below may be far off, and count as no values. In our tests, crystals that were too anharmonic mostly came out at 0.4 to 0.9 times their measured conductivities, but CuI at 4 times. The force constants were fitted to the forces in 244 randomly displaced supercells, with Born charges found by perturbation theory with r²SCAN.", "By direction, the solution came to 1.65 W/(m K) along a, 0.26 along b and 0.82 along c, and its principal values are 0.26, 0.26 and 2.57. The lowest lies 29° from c.", "The heat capacity is 2.13 MJ/(m³ K). In displacements as large as classical thermal motion's, the cubic forces are 41% of the harmonic ones. The strongest bonds set that figure, which says little of a loosely held atom. Over all the modes, most of which carry little heat, the phonons' widths are on average 81.3% of their frequencies, and would be 17.6% without four-phonon scattering. Four-phonon collisions make 75% of the scattering of those that carry the heat.", "Half of the heat is carried by phonons below 63 cm⁻¹, and nine tenths below 159, in a spectrum that reaches 2639 and whose widest gap runs from 530 to 2625. Half is carried by free paths of over 0.40 nm, in modes that hold 1.8% of the heat capacity. Half is carried by phonons that are faster than 2.4 km/s, and half by those that live longer than 0.16 ps. These medians follow whichever modes still carry the heat, so more scattering can raise them. Those figures are of the mean over directions. In the worst one, half of the heat is carried by modes that hold 1.1% of the heat capacity, and the carriers' velocities have a median component that way of 1.6 km/s, and their lifetimes a median of 0.16 ps. In the best, those are 0.72%, 2.0 km/s and 0.21 ps.", "By frequency, in steps of 20 cm⁻¹ from zero, the shares of the heat are 9, 24, 16, 13, 9, 8, 6, 6, 4 and 2%, with 4% above 200. By branch, counted from the lowest at each wavevector, the first 6 carry 17, 27, 23, 6, 5 and 4%, and the other 12 together 17%.", "These are the 8 modes with the largest shares of the heat on this mesh of 2,145 wavevectors, each with its number of equivalent wavevectors, its frequency, speed and lifetime, and their joint share: branch 3 at q = (1/15, 0, 0), ×2, 26 cm⁻¹, 4.5 km/s, 1.5 ps, 2.2%; branch 2 at q = (1/15, 1/13, 0), ×4, 22 cm⁻¹, 2.7 km/s, 2.1 ps, 1.9%; branch 1 at q = (1/15, 0, 0), ×2, 15 cm⁻¹, 2.6 km/s, 3.8 ps, 1.8%; branch 3 at q = (0, 0, 1/11), ×2, 25 cm⁻¹, 4.7 km/s, 1.2 ps, 1.6%; branch 3 at q = (0, 1/13, 1/11), ×4, 35 cm⁻¹, 4.4 km/s, 0.69 ps, 1.6%; branch 3 at q = (1/15, 0, 1/11), ×2, 39 cm⁻¹, 4.6 km/s, 1.4 ps, 1.6%; branch 2 at q = (0, 1/13, 0), ×2, 17 cm⁻¹, 2.9 km/s, 2.1 ps, 1.3%; branch 2 at q = (0, 1/13, 1/11), ×4, 22 cm⁻¹, 2.8 km/s, 1.3 ps, 1.3%. The modes nearest Γ also stand for the longer waves that the mesh misses, so their shares, and those of the lowest frequencies, depend on the mesh. The four-phonon rates are sampled at random, so the lifetime and share of a mode that is scattered mostly that way can be far off.", "It would be 54% higher without four-phonon scattering, the same with one isotope of each element, and the same by relaxation times. Tunnelling between modes gives 90% of it, or 0.93 W/(m K), which is left out of the shares of the heat above. In grains of 100 nm, whose walls scatter every phonon, it is 1.03 W/(m K), or 100% as much. That includes 0.93 W/(m K) of tunnelling, which was calculated again with the walls' scattering added to the modes' widths. Of the heat in those grains, tunnelling aside, half is carried below 63 cm⁻¹ and nine tenths below 160, and the lowest three branches carry 67%. With tunnelling, the conductivity within such a grain is 1.64 W/(m K) along a, 0.26 along b and 0.81 along c. Tunnelling isn't calculated again for the mean values without four-phonon scattering and with one isotope of each element, but is held at 0.93 W/(m K).", "By the fitted force constants, the lowest optical mode at Γ is 84 cm⁻¹, moving the atoms mostly along b, with 53% of its kinetic energy on S and 46% on Na; and the lowest mode of the waves that double the cell, at q = (0, 0, 1/2), is 52 cm⁻¹, moving the atoms mostly along b, with 63% of its kinetic energy on S and 36% on Na. A mode can be low because its atoms are heavy, so these shares needn't show which atom is held most loosely.", "At 600 K its phonons are strongly damped. Heat then also shifts their frequencies, which is left out, and can change the value by a third or more. The widths and the four-phonon share may be too high, and the conductivity too low, since the crystal has stiff bonds, with phonons up to 2639 cm⁻¹, and where such bonds swing, as in a molecular ion, this method can overstate four-phonon scattering. Hydrogen's zero-point motion is large, and its effect on the force constants is left out. In our test, r²SCAN gave LiH 1.5 times its measured conductivity, and NaH 3 times a pressed pellet's.", "A separate calculation of its harmonic spectrum, by frozen waves, found no imaginary mode at its own wavevectors."]}, "run_times": {"this_property": ["Drawing of randomly displaced supercells: 1 s on 4 vCPUs (AMD EPYC).", "r²SCAN single point, 244 runs: from 6 s (18 atoms, 18 k-points) to 14 s (30 atoms, 18 k-points) on 4 vCPUs (AMD EPYC), summing to 37 min.", "r²SCAN single point, 4 runs (30 atoms): from 5 s to 7 s (both of those: 20 k-points) on 16 vCPUs (AMD EPYC), summing to 24 s.", "r²SCAN DFPT permittivity and Born charges with their ground state (6 atoms, 90 k-points, further k-points of its own for the field's response): 18 s on 4 vCPUs (AMD EPYC).", "phono3py and FourPhonon, phonon Boltzmann transport with three-phonon scattering and randomly sampled four-phonon processes, after a fit of force constants to given forces (6 atoms, 2,145 three-phonon q-points): 5.4 min on 16 vCPUs (AMD EPYC).", "Together these used 4.1 vCPU-hours."]}}